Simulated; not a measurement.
{"formula": "Tl2Ag2Se3S", "space_group": "C2", "property": "plasma frequency and Fermi velocity", "method": {"name": "r²SCAN+rVV10", "program": "The DFT code and BoltzTraP2 26.3.1", "known_error": "In our tests on 28 metals, its plasma frequencies missed the measured ones by 13% in the median and were mostly too high, most of all in the magnets Fe and FeSn, at 1.7 and 2.6 times the measured."}, "notes": ["The remaining notes are on the crystal's structure and ground state.", "r²SCAN+rVV10 puts Cu's and Ag's filled d levels too high, so such a compound's gap is typically 0.6 to 1.1 eV too narrow, and can close."], "caution": "Some of these results are doubtful; see the notes after them.", "structure": {"cell": {"a": 13.39, "b": 6.126, "c": 6.019, "beta": 116.51}, "sites": [["Tl", "4c", 0.1262, 0, 0.3696], ["Ag", "4c", 0.115, 0.5022, 0.8202], ["Se", "2a", 0, 0.7318, 0], ["Se", "4c", 0.256, 0.7673, 0.7724], ["S", "2b", 0, 0.2339, 0.5]], "relaxed_in": "r²SCAN+rVV10", "starting_structure": "a calculated one from the Open Quantum Materials Database"}, "values": {"plasma_frequency_eV": null, "rms_fermi_velocity_1e5_m_per_s": null, "resistivity_times_mean_free_path_1e-16_ohm_m2": null}, "ground_state": {"method": "r²SCAN+rVV10", "program": "dft", "energy_above_hull_meV_per_atom": 29, "magnetic_order": "none"}, "notes_on_the_results": {"notes": ["BoltzTraP2 interpolated the bands from 16674 irreducible k-points. The sums over the Fermi surface are at 300 K, without spin–orbit coupling. The plasma frequency is Drude's, unscreened. All electrons are taken to have one mean free path λ, which isn't calculated. Correlations that make electrons heavier are left out. The figures below failed a check, so they are only a guide, and aren't given as values.", "The plasma frequency is 0.27 eV at 5° from a, 0.20 at 5° from the normal to the ab plane and 0.19 along b, with a root mean square of 0.22. The root-mean-square velocity is 3.18 × 10⁵ m/s. On their own k-mesh, these sums have 0.005 states per eV and atom at the Fermi level.", "The resistivity times λ is 2400 × 10⁻¹⁶ Ω m² at 7° from a, 5000 at 7° from the normal to the ab plane and 5300 along b, with a harmonic mean of 3800. A product of over 999 isn't given as a value, since it is only rough, and the k-mesh's noise can make it far too low.", "With under 0.02 states per eV and atom at the Fermi level the sums are unsure, since the k-meshes may miss or misjudge such small pockets of carriers. The valence and conduction bands overlap by next to nothing, if at all, so the number of carriers depends strongly on the temperature.", "A plasma frequency under 0.2 eV may be mostly the k-mesh's noise."]}, "run_times": {"this_property": ["r²SCAN+rVV10 single point with band energies, 24 runs (8 atoms, 200 k-points): from 16 s (bands at 95 k-points) to 2.1 min (bands at 1,667 k-points) on 16 vCPUs (Intel Xeon), summing to 28 min.", "BoltzTraP2, band interpolation and Boltzmann transport, 4 runs (8 atoms, 4 bands): from 2 s (95 irreducible k-points) to 18 s (2,018 irreducible k-points) on 4 vCPUs (AMD EPYC), summing to 25 s.", "BoltzTraP2, band interpolation and Boltzmann transport, 2 runs (8 atoms, 4 bands): 67 s (5,457 irreducible k-points) and 15 min (16,674 irreducible k-points) on 32 vCPUs (Intel Xeon).", "Together these used 16 vCPU-hours."]}}